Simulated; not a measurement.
{"formula": "C3H3N3O2", "space_group": "P2_1/c", "property": "relaxed structure and formation energy", "method": {"name": "r²SCAN+rVV10", "program": "dft", "known_error": "On molecular and organic crystals with hydrogen in our tests, none with a Hubbard U, it put 14 formation energies 0.1 eV per atom below their measured enthalpies, and made volumes 5% too small, on average. Its competing phases and elements may have used any of our builds. Put on one zero, their energies agreed within 0.13 meV per atom in nine of ten, but about one magnetic run in fifty ended in another state."}, "notes": ["A learned potential took the relaxation's first steps, and DFT finished it. No distortion of lower symmetry was looked for, except any that an order of spins or orbitals brings, so the crystal may be unstable against one.", "The hull is built from a list of measured and predicted phases of these elements, in the same method. Most of those were relaxed by a learned potential and then loosely by DFT, which in a few left the potential's cell as it was.", "The formation energy leaves out zero-point energy, which matters with so much hydrogen, and in our tests those of compounds rich in N–H bonds lay 0.06 to 0.19 eV per atom below their measured enthalpies.", "The cohesive energy is relative to free atoms, and not to free molecules.", "An organic compound can lie far above the hull and still keep, since its bonds change only over high barriers.", "The groups are judged by their atoms' distances, and leave out bonds to metals.", "A label such as C1 counts that element's sites, in the structure's order.", "The formation energy is relative to graphite, H₂ molecules, O₂ molecules and N₂ molecules.", "In a crystal of molecules, the gap in r²SCAN+rVV10 was typically 35 to 45% narrower than by G₀W₀ in our tests."], "structure": {"cell": {"a": 6.812, "b": 9.838, "c": 6.914, "beta": 116.66}, "sites": [["C", "4e", 0.0452, 0.0974, 0.3015], ["C", "4e", 0.2439, 0.6653, 0.4658], ["C", "4e", 0.253, 0.5252, 0.4773], ["H", "4e", 0.0186, 0.1165, 0.7636], ["H", "4e", 0.2005, 0.0923, 0.4444], ["H", "4e", 0.37, 0.0433, 0.0941], ["O", "4e", 0.3653, 0.6197, 0.0726], ["O", "4e", 0.4345, 0.2115, 0.7386], ["N", "4e", 0.0586, 0.7095, 0.293], ["N", "4e", 0.0679, 0.0155, 0.8049], ["N", "4e", 0.4004, 0.7423, 0.1077]], "relaxed_in": "r²SCAN+rVV10", "before_relaxation": {"source": "a measured one from the Crystallography Open Database", "space_group": "P2_1/c", "cell": {"a": 6.956, "b": 9.913, "c": 7.2, "beta": 117.9}, "sites": [["C", "4e", 0.043, 0.1019, 0.3011], ["C", "4e", 0.2407, 0.6673, 0.465], ["C", "4e", 0.2486, 0.5303, 0.4762], ["H", "4e", 0.016, 0.098, 0.765], ["H", "4e", 0.179, 0.096, 0.425], ["H", "4e", 0.352, 0.028, 0.075], ["O", "4e", 0.364, 0.6185, 0.0759], ["O", "4e", 0.4431, 0.2128, 0.7368], ["N", "4e", 0.0595, 0.7132, 0.2929], ["N", "4e", 0.0659, 0.0101, 0.804], ["N", "4e", 0.3963, 0.7405, 0.1098]]}}, "values": {"formation_energy_eV_per_atom": -0.129, "energy_above_hull_meV_per_atom": 448, "cohesive_energy_eV_per_atom": 4.69, "band_gap_eV": 2.56, "gap_is_direct": false, "least_direct_gap_eV": 2.57, "density_g_per_cm3": 1.81, "volume_Å3_per_atom": 9.41, "magnetic_order": "none", "covalent_groups_of_non_metals_per_formula_unit": {"C3H3N3O2": 1}, "dimensions_of_bonding": 0, "is_polar": false, "nearest_neighbours_Å": {"H–N": 1.05, "C–H": 1.08, "O–N": 1.23, "C–N": 1.31}, "neighbours": {"C1": "1 H at 1.08 Å and 2 N at 1.31 and 1.36 Å (N–C–N 112°)", "C2": "2 N at 1.36 and 1.41 Å and 1 C at 1.38 Å", "C3": "1 H at 1.08 Å, 1 N at 1.35 Å and 1 C at 1.38 Å (N–C–C 104°)", "H1": "1 N at 1.05 Å, facing 1 N at 1.78 Å (N–H···N 177°)", "H2 and H3": "1 C at 1.08 Å", "O1 and O2": "1 N at 1.23 to 1.24 Å", "N1": "2 C at 1.31 and 1.36 Å (104° apart)", "N2": "1 H at 1.05 Å and 2 C at 1.35 and 1.36 Å (C–N–C 108°)", "N3": "2 O at 1.23 and 1.24 Å (123° apart) and 1 C at 1.41 Å"}, "lowest_mixture_of_other_formulas": [{"formula": "NH4HCO3", "space_group": "Pccn", "share_of_atoms": 0.455, "formation_energy_eV_per_atom": -0.965, "structure_is_from": "the Materials Project"}, {"formula": "N2", "space_group": "P4_2/mnm", "share_of_atoms": 0.182, "formation_energy_eV_per_atom": -0.047, "structure_is_from": "the Materials Project"}, {"formula": "C3H3O3N3", "space_group": "C2/c", "share_of_atoms": 0.182, "formation_energy_eV_per_atom": -0.711, "structure_is_from": "the Materials Project"}, {"formula": "C", "share_of_atoms": 0.182}], "energy_above_that_mixture_meV_per_atom": 448}, "measured": ["Measured at 100 K: a = 6.956 Å, b = 9.913 Å, c = 7.200 Å and β = 117.90° (Acta Crystallographica C, 1993; COD 2001768). The relaxed volume is 5.6% smaller. In the measured cell, the relaxed fractional coordinates put every atom but H within 0.07 Å of its measured place, and every H within 0.21 Å. A measured place of H is often rough, above all where it was found with X-rays, which hardly see H and put it too near the atom that it is bonded to.", "Measured: volume 9.93 Å³/atom (110 K, diffraction).", "Measured: volume 10.87 Å³/atom (293 K, diffraction)."], "notes_on_the_results": {"notes": ["Its volume ends 6% smaller than in the measured structure from which it began. The calculation leaves out thermal and zero-point expansion.", "The strongest bonds, judged by their lengths, form separate C₃H₃O₂N₃ groups, and the shortest contact between those is H–N at 1.78 Å. Between atoms other than H it is N–N at 2.83 Å.", "Another structure of this formula, in space group P2_1/c too, made of separate C₃H₃O₂N₃ molecules whose atoms are bonded differently, lies 78 meV per atom below the crystal. That structure has a formation energy of −0.206 eV per atom and 10.1 Å³ per atom, and is listed with 88 atoms in its primitive cell. On its own mesh of k-points, that structure's gap is 3.2 eV in r²SCAN+rVV10.", "No moments survive from a start with parallel spins.", "The band gap is indirect, from a point near k = (0.59, 0, −0.32) to the zone-boundary point k = (0.5, 0, 0). At their nearest, the two edges' k-points lie 0.29 Å⁻¹ apart. The least direct gap lies at a point near k = (0.58, 0, −0.28). Here k is in the reciprocal axes of the conventional cell."]}, "run_times": {"relaxation_and_ground_state": ["The learned potential PET-MAD, first guess at the structure, which DFT may not use (44 atoms): 25 s on 4 vCPUs (Intel Xeon).", "r²SCAN+rVV10 single point (44 atoms, 24 k-points, spin-polarised): 7 s on 16 vCPUs (AMD EPYC).", "r²SCAN+rVV10 relaxation, 3 runs (44 atoms): from 8 s (24 k-points, 2 steps) to 23 s (24 k-points, 15 steps) on 16 vCPUs (AMD EPYC), summing to 44 s.", "r²SCAN+rVV10 single point with band energies, 3 runs (44 atoms, 24 k-points): from 8 s (bands at 18 k-points) to 15 s (bands at 72 k-points) on 16 vCPUs (AMD EPYC), summing to 32 s.", "Together these used 24 vCPU-minutes."]}}